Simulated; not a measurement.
{"formula": "YAu2GaAl", "space_group": "P4/nmm", "property": "relaxed structure and formation energy", "method": {"name": "r²SCAN", "program": "our DFT code", "known_error": "On alloys and other crystals with few anions or none in our tests, it missed measured formation enthalpies by 0.05 eV per atom and volumes by 1.5% on average. Its competing phases and elements may have used any of our builds. Put on one zero, their energies agreed within 0.13 meV per atom in nine of ten, but about one magnetic run in fifty ended in another state."}, "notes": ["A learned potential took the relaxation's first steps, and DFT finished it. No distortion of lower symmetry was looked for, except any that an order of spins or orbitals brings, so the crystal may be unstable against one.", "The values with spin–orbit coupling rest on a further run, with no atom moved. All the others leave it out. In our tests on six compounds, our DFT code and VASP differed by 0.01 eV per atom on average in the coupling's effect on the formation energy.", "The hull is built from a list of measured and predicted phases of these elements, in the same method. Most of those were relaxed by a learned potential and then loosely by DFT, which in a few left the potential's cell as it was.", "In our tests the cohesive energies of 22 transition metals missed by 0.4 eV per atom on average, and a compound carries its elements' errors in proportion.", "The states at the Fermi level are averaged over about 0.1 eV.", "A label such as Au1 counts that element's sites, in the structure's order.", "The formation energy is relative to hcp Y (ferromagnetic in r²SCAN, unlike the real metal; the moments lower that metal by about 40 meV per Y atom), fcc Au, α-Ga and fcc Al."], "structure": {"origin_choice": 2, "cell": {"a": 4.317, "c": 10.471}, "sites": [["Y", "2c", 0.25, 0.25, 0.2516], ["Au", "2a", 0.75, 0.25, 0], ["Au", "2c", 0.25, 0.25, 0.6367], ["Ga", "2b", 0.75, 0.25, 0.5], ["Al", "2c", 0.25, 0.25, 0.8699]], "relaxed_in": "r²SCAN", "before_relaxation": {"source": "a calculated one from the Open Quantum Materials Database", "space_group": "P4/nmm", "origin_choice": 2, "cell": {"a": 4.339, "c": 10.635}, "sites": [["Y", "2c", 0.25, 0.25, 0.25], ["Au", "2a", 0.75, 0.25, 0], ["Au", "2c", 0.25, 0.25, 0.6397], ["Ga", "2b", 0.75, 0.25, 0.5], ["Al", "2c", 0.25, 0.25, 0.8701]]}}, "values": {"formation_energy_eV_per_atom": -0.723, "energy_above_hull_meV_per_atom": 15, "cohesive_energy_eV_per_atom": 4.2, "band_gap_eV": 0.0, "states_at_fermi_level_per_eV_per_atom": 0.39, "unenhanced_sommerfeld_coefficient_mJ_per_K2_per_mol_of_atoms": 0.92, "density_g_per_cm3": 9.86, "volume_Å3_per_atom": 19.52, "magnetic_order": "none", "formation_energy_with_spin_orbit_eV_per_atom": -0.754, "band_gap_with_spin_orbit_eV": 0.0, "states_at_fermi_level_with_spin_orbit_per_eV_per_atom": 0.39, "dimensions_of_bonding": 3, "is_polar": false, "nearest_neighbours_Å": {"Au–Al": 2.44, "Au–Ga": 2.59, "Y–Au": 3.27}, "neighbours": {"Y": "8 Au (4 at 3.27 and 4 at 3.41 Å), 4 Al at 3.31 Å and 4 Ga at 3.38 Å", "Au1": "4 Al at 2.55 Å, 4 Au at 3.05 Å and 4 Y at 3.41 Å [distorted cuboctahedron]", "Au2": "1 Al at 2.44 Å, 4 Ga at 2.59 Å and 4 Y at 3.27 Å", "Ga": "4 Au at 2.59 Å, 4 Ga at 3.05 Å and 4 Y at 3.38 Å [distorted cuboctahedron]", "Al": "5 Au (1 at 2.44 and 4 at 2.55 Å) and 4 Y at 3.31 Å"}, "lowest_mixture_of_other_formulas": [{"formula": "Y2Au4Ga3Al", "space_group": "P-4m2", "share_of_atoms": 0.364, "formation_energy_eV_per_atom": -0.701, "structure_is_from": "Alexandria"}, {"formula": "YAuGa", "space_group": "Imm2", "share_of_atoms": 0.273, "formation_energy_eV_per_atom": -0.921, "structure_is_by_analogy": true}, {"formula": "Y2Au6Al3", "space_group": "R-3c", "share_of_atoms": 0.2, "formation_energy_eV_per_atom": -0.73, "structure_is_by_analogy": true}, {"formula": "AuAl2", "space_group": "Fm-3m", "share_of_atoms": 0.164, "formation_energy_eV_per_atom": -0.483, "structure_is_from": "the Materials Project"}], "energy_above_that_mixture_meV_per_atom": 8}, "notes_on_the_results": {"notes": ["The crystal lies 15 meV per atom above another structure of this formula, one from OQMD in space group P4/nmm too but with its atoms arranged differently. That structure has a formation energy of −0.738 eV per atom and 19.5 Å³ per atom, and is listed with 10 atoms in its primitive cell. On its own mesh of k-points, that structure's gap is zero in r²SCAN.", "No lower state came from starting with parallel or opposed spins."]}, "run_times": {"relaxation_and_ground_state": ["The learned potential PET-MAD, first guess at the structure, which DFT may not use (10 atoms): 10 s on 4 vCPUs (AMD EPYC).", "Our DFT code, r²SCAN single point, 8 runs (10 atoms): from 8 s (196 k-points, light settings) to 23 s (192 k-points, spin-polarised, light settings) on 4 vCPUs (AMD EPYC), summing to 2.0 min.", "Our DFT code, r²SCAN single point, 4 runs (20 atoms, spin-polarised, light settings): from 11 s (98 k-points) to 19 s (96 k-points) on 16 vCPUs (AMD EPYC), summing to 61 s.", "Our DFT code, r²SCAN relaxation (10 atoms, 196 k-points, 6 steps): 21 s on 4 vCPUs (AMD EPYC).", "Our DFT code, r²SCAN relaxation (10 atoms, 432 k-points, 4 steps): 11 s on 16 vCPUs (AMD EPYC).", "Our DFT code, r²SCAN single point with band energies (10 atoms, 256 k-points, bands at 115 k-points): 12 s on 16 vCPUs (AMD EPYC).", "Our DFT code, r²SCAN single point with density of states (10 atoms, 147 k-points, 1,176-point k-mesh for the density of states): 8 s on 16 vCPUs (AMD EPYC).", "Our DFT code, r²SCAN+SOC single point with density of states (10 atoms, 147 k-points, 1,176-point k-mesh for the density of states): 21 s on 16 vCPUs (AMD EPYC).", "Together these used 40 vCPU-minutes."]}}